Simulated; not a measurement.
{"formula": "NbP2Se6", "space_group": "P1", "property": "band gap and magnetic moments under pressure", "method": {"name": "r²SCAN+rVV10, from cells of slightly less and more volume with the shape and atoms relaxed, at 0 K", "program": "dft", "known_error": "In our tests of r²SCAN on nine mostly stiff crystals without moments, the gap's dE/d ln V was on average 1.0 eV from the measured one and its dE/dP 7 meV per GPa, though a soft crystal's error per GPa can be many times that, and those tests say nothing of a magnet's slopes."}, "notes": ["Its molecules, chains or layers are only weakly bound to one another, so the modulus, and any slope per GPa, is rough.", "The remaining notes are on the crystal's structure and ground state.", "Without a U, the gap in r²SCAN+rVV10 of a compound with moments on an open d shell can be several times too narrow.", "r²SCAN+rVV10 can choose the wrong magnetic order, or give one to a crystal that really has none."], "caution": "Some of these results are doubtful; see the notes after them.", "structure": {"cell": {"a": 6.322, "b": 6.403, "c": 7.506, "alpha": 65.15, "beta": 65.25, "gamma": 60.44}, "sites": [["Nb", "1a", 0, 0, 0], ["P", "1a", 0.6291, 0.5879, 0.1646], ["P", "1a", 0.7304, 0.6987, 0.8297], ["Se", "1a", 0.0848, 0.3825, 0.7405], ["Se", "1a", 0.2516, 0.8746, 0.2546], ["Se", "1a", 0.4156, 0.7461, 0.7475], ["Se", "1a", 0.6155, 0.2143, 0.2565], ["Se", "1a", 0.796, 0.0425, 0.7402], ["Se", "1a", 0.9247, 0.5764, 0.2484]], "relaxed_in": "r²SCAN+rVV10", "starting_structure": "a calculated one from the Alexandria database"}, "values": {"gap_slope_with_pressure_meV_per_GPa": -69.9, "gap_slope_with_log_volume_eV": 1.24, "least_direct_gap_slope_with_log_volume_eV": 0.32, "log_moment_slope_with_log_volume": 0.25, "hydrostatic_bulk_modulus_GPa": 17.7}, "ground_state": {"method": "r²SCAN+rVV10", "program": "dft", "energy_above_hull_meV_per_atom": 41, "band_gap_eV": 0.46, "magnetic_order": "ferromagnetic", "kind_of_order_is_decided_in_this_method": false}, "notes_on_the_results": {"notes": ["With 2% less and more volume (steps of 0.02 in ln V), and the shape and atoms relaxed, in the same magnetic order, the pressure changes by +0.38 and −0.32 GPa, which is a bulk modulus of 17.7 GPa. Each 1% of volume changes a by 0.19%, b by 0.18% and c by 0.51%, and the angles too.", "The r²SCAN+rVV10 gap changes by −24 meV when squeezed and by +25 meV when stretched, so dE/d ln V is 1.24 eV and dE/dP is −69.9 meV per GPa.", "The least direct gap changes by −7 meV when squeezed and by +6 meV when stretched, so its dE/d ln V is 0.32 eV and its dE/dP is −18.3 meV per GPa.", "The integral of the spin density's size, which is 0.14 μB per atom, changes by −0.51% when squeezed and by +0.48% when stretched, so d ln m/d ln V is 0.25. The net moment doesn't change.", "A slope of under 1 eV in the volume is within the method's error, so even its sign is unsure.", "The remaining notes are on the crystal's structure and ground state.", "The crystal's relaxation began in space group R3 with 9 atoms in the primitive cell, and didn't keep that symmetry.", "The magnetic order is undecided, since an order that lay near or below parallel spins in rougher runs has no final run on this structure."]}, "run_times": {"this_property": ["r²SCAN+rVV10 relaxation in a fixed cell, 9 runs (36 atoms, 50 k-points, spin-polarised): from 1.7 min (1 step) to 14 min (8 steps) on 16 vCPUs, summing to 74 min.", "r²SCAN+rVV10 single point, 3 runs (9 atoms, 180 k-points, spin-polarised): 15 to 25 s each on 16 vCPUs, summing to 64 s.", "r²SCAN+rVV10 single point with band energies, 3 runs (9 atoms, 180 k-points, bands at 75 k-points, spin-polarised): 22 to 43 s each on 16 vCPUs, summing to 88 s.", "Together these used 21 vCPU-hours."]}}